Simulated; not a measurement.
{"formula": "Y2BiS", "space_group": "R-3m", "property": "Bader charges", "method": {"name": "r²SCAN+rVV10, with Bader's analysis of the density", "program": "our DFT code", "known_error": "In our tests on over 100 crystals, our DFT code's and VASP's mean charges of an element differed by 0.01 e in the median, and by about 0.3 e at most, in perchlorates, where our DFT code's match a calculation with all the electrons."}, "notes": ["A Bader charge is not an oxidation state: in a salt it's usually smaller, and in an alloy it also counts how the atoms share the space.", "Our own script averages the atoms' charges, and gives any maximum of the density on a bond between two like atoms of a non-metal or metalloid to those atoms.", "Electrons between the atoms, as in an electride, count as an atom's unless the density has a maximum there.", "The values leave out spin–orbit coupling."], "structure": {"cell": {"a": 4.153, "c": 20.651}, "sites": [["Y", "6c", 0, 0, 0.2397], ["Bi", "3a", 0, 0, 0], ["S", "3b", 0, 0, 0.5]], "relaxed_in": "r²SCAN+rVV10", "starting_structure": "a calculated one from the Alexandria database"}, "values": {"mean_charges_e": {"Y": 1.7, "Bi": -1.69, "S": -1.71}, "mean_basin_volumes_Å3": {"Y": 16.4, "Bi": 40.8, "S": 29.2}}, "ground_state": {"method": "r²SCAN+rVV10", "program": "our DFT code", "energy_above_hull_meV_per_atom": 80, "magnetic_order": "none"}, "run_times": {"this_property": ["Our DFT code, r²SCAN+rVV10 single point with Bader charges (4 atoms, 2,048 k-points): 17 s on 4 vCPUs (AMD EPYC)."]}}